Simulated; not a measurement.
{"formula": "Ta3Ni4Si4", "space_group": "Immm", "property": "relaxed structure and formation energy", "method": {"name": "r²SCAN", "program": "dft", "known_error": "On alloys and other crystals with few anions or none in our tests, it missed measured formation enthalpies by 0.05 eV per atom and volumes by 1.5% on average. Its competing phases and elements may have used any of our builds. Put on one zero, their energies agreed within 0.13 meV per atom in nine of ten, but about one magnetic run in fifty ended in another state."}, "notes": ["A learned potential took the relaxation's first steps, and DFT finished it. No distortion of lower symmetry was looked for, except any that an order of spins or orbitals brings, so the crystal may be unstable against one.", "The values with spin–orbit coupling rest on a further run, with no atom moved. All the others leave it out.", "The hull is built from a list of measured and predicted phases of these elements, in the same method. Most of those were relaxed by a learned potential and then loosely by DFT, which in a few left the potential's cell as it was.", "In our tests the cohesive energies of 22 transition metals missed by 0.4 eV per atom on average, and a compound carries its elements' errors in proportion.", "The states at the Fermi level are averaged over about 0.1 eV.", "A label such as Ta1 counts that element's sites, in the structure's order.", "The formation energy is relative to bcc Ta, ferromagnetic fcc Ni and diamond Si.", "Our list of phases has no other structure of this formula, so none was compared."], "values": {"formation_energy_eV_per_atom": -0.599, "energy_above_hull_meV_per_atom": 73, "cohesive_energy_eV_per_atom": 6.16, "band_gap_eV": 0.0, "states_at_fermi_level_per_eV_per_atom": 0.73, "unenhanced_sommerfeld_coefficient_mJ_per_K2_per_mol_of_atoms": 1.72, "density_g_per_cm3": 10.34, "volume_Å3_per_atom": 12.99, "magnetic_order": "none", "formation_energy_with_spin_orbit_eV_per_atom": -0.597, "band_gap_with_spin_orbit_eV": 0.0, "states_at_fermi_level_with_spin_orbit_per_eV_per_atom": 0.74, "dimensions_of_bonding": 3, "is_polar": false, "nearest_neighbours_Å": {"Ni–Si": 2.24, "Ta–Si": 2.64}, "neighbours": {"Ta1": "6 Si (2 at 2.64 and 4 at 2.66 Å), 8 Ni at 3.09 Å and 4 Ta at 3.47 Å", "Ta2": "6 Si (4 at 2.67 and 2 at 2.74 Å), 6 Ni (4 at 2.73 and 2 at 2.81 Å) and 3 Ta (1 at 2.95 and 2 at 3.47 Å) [2 more Si at 3.35 Å]", "Ni": "4 Si (1 at 2.24, 2 at 2.29 and 1 at 2.32 Å), 3 Ni (1 at 2.49 and 2 at 2.70 Å) and 5 Ta (2 at 2.73, 1 at 2.81 and 2 at 3.09 Å)", "Si1": "2 Ni at 2.24 Å (146° apart), 1 Si at 2.46 Å and 6 Ta (2 at 2.66 and 4 at 2.67 Å)", "Si2": "6 Ni (4 at 2.29 and 2 at 2.32 Å) and 3 Ta (1 at 2.64 and 2 at 2.74 Å)"}, "lowest_mixture_of_other_formulas": [{"formula": "TaNiSi", "space_group": "Pnma", "share_of_atoms": 0.818, "formation_energy_eV_per_atom": -0.715, "structure_is_from": "the Materials Project"}, {"formula": "NiSi", "space_group": "Pnma", "share_of_atoms": 0.182, "formation_energy_eV_per_atom": -0.475, "structure_is_from": "the Materials Project"}], "energy_above_that_mixture_meV_per_atom": 73}, "structure": {"cell": {"a": 3.717, "b": 6.277, "c": 12.247}, "sites": [["Ta", "2a", 0, 0, 0], ["Ta", "4j", 0.5, 0, 0.3796], ["Ni", "8l", 0, 0.3015, 0.3257], ["Si", "4h", 0, 0.1961, 0.5], ["Si", "4i", 0, 0, 0.2156]], "relaxed_in": "r²SCAN", "before_relaxation": {"source": "a calculated one from the Alexandria database", "space_group": "Immm", "cell": {"a": 3.747, "b": 6.336, "c": 12.338}, "sites": [["Ta", "2a", 0, 0, 0], ["Ta", "4j", 0.5, 0, 0.3802], ["Ni", "8l", 0, 0.3013, 0.3256], ["Si", "4h", 0, 0.1959, 0.5], ["Si", "4i", 0, 0, 0.2158]]}}, "notes_on_the_results": {"notes": ["No lower state came from starting with parallel or opposed spins."]}, "run_times": {"relaxation_and_ground_state": ["The learned potential PET-OMat, first guess at the structure, which DFT may not use (11 atoms): 11 s on 4 vCPUs (AMD EPYC).", "r²SCAN single point, 9 runs (11 atoms): from 8 s (240 k-points, light settings) to 36 s (60 k-points, spin-polarised) on 4 vCPUs, summing to 2.8 min.", "r²SCAN single point, 3 runs (spin-polarised, light settings): from 7 s (11 atoms, 240 k-points) to 18 s (22 atoms, 144 k-points) on 16 vCPUs (AMD EPYC), summing to 40 s.", "r²SCAN relaxation (11 atoms, 240 k-points, 5 steps): 8 s on 16 vCPUs (Intel Xeon).", "r²SCAN single point with band energies (11 atoms, 432 k-points, bands at 249 k-points): 9 s on 16 vCPUs (AMD EPYC).", "r²SCAN single point with density of states (11 atoms, 135 k-points, 1,080-point k-mesh for the density of states): 8 s on 16 vCPUs (AMD EPYC).", "r²SCAN+SOC single point with density of states (11 atoms, 135 k-points, 1,080-point k-mesh for the density of states): 24 s on 16 vCPUs (AMD EPYC).", "Together these used 35 vCPU-minutes."]}}